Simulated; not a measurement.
{"material": "GaN with Sr on 8.33% of the cation sites and Zr on 8.33% of the cation sites, stress-free", "series": ["GaN with 4 X on cation sites and 4 Zr on cation sites, in a cell of 48 formula units, stress-free: the element X changes", "GaN with 4 Sr on cation sites and 4 X on cation sites, in a cell of 48 formula units, stress-free: the element X changes", "GaN with n Sr on cation sites and n Zr on cation sites, in a cell of 48 formula units, stress-free: the number n changes"], "method": "Plane-wave PAW DFT in our DFT code, with static nuclei, in a neutral periodic cell of 48 formula units, Ga40Sr4Zr4N48. Structures were searched with the learned potential PET-MAD, which also proposed the steps, and relaxed on r²SCAN+rVV10's forces at the k-point (¼, ¼, ¼). Values in r²SCAN, PBEsol and LDA are each relaxed again in that functional, on its own lattice, and HSE06's are single points on the r²SCAN+rVV10 structures. Energies, gaps and charges are taken on four k-points that include Γ, after a search for lower electronic states, which also tries spin in the main method, and in the others if the gap is narrow. A gap is between the last filled and the first empty level there, a defect's included. The smooth cutoff is centred at 570 eV, or 510 eV in HSE06. The cell's size and c/a are free, and it keeps its hexagonal shape. The cations are in one fixed quasi-random arrangement. Coordinations are Hoppe's effective ones, with their weighted bond lengths. The dopants' and vacancies' sites aren't searched again in the reversed state, so it can differ in energy. Uniform reversal is a climbing elastic band on which the columns of atoms along c are held in step. The atoms are otherwise free. A barrier is its top over the starting state. That top wasn't tested for a second unstable direction, so a lower way may lie beside it. The polarisation is half the charge that a reversal moves along c, by Berry phases. Those phases, and the images' and the reversed state's energies, are at (¼, ¼, ¼). The steepest slope is the field along c at which the band's own path would run downhill throughout. Nothing is relaxed in a field, so it only estimates the intrinsic coercive field. Real films switch by nuclei and moving walls, at lower fields. The free path holds no atoms, and its barrier depends on the cell's size. It was searched with PET-MAD, on which its way between the saddles rests. The other methods have only the saddle that is highest in the main one.", "known_errors": ["The checks against measurements give mean differences, for r²SCAN+rVV10 unless another method is named. Our marks were set beforehand. A value's is in brackets, and changes between compositions or stresses have to be within 50% of their size, with 80% going the right way.", "The polarisation, against the remanent one of AlScN, AlBN, AlYN, AlGdN, GaScN and ZnMgO films: 7% off on 15 values (mark 10%); the changes are 37% off; 6 of 6 go the right way. This met our marks.", "The steepest slope of a uniform reversal's energy against its polarisation, in stress-free cells, against alloy films' coercive fields: 4.0 times as large on 9 values (mark 50%). This missed our marks. In clamped AlScN it's 6 times. Films switch by nuclei and moving walls.", "That slope's relative changes, against those of coercive fields: the changes are 39% off; 12 of 14 go the right way. This met our marks.", "Barriers have no measured values. Other dopants weren't checked, nor the effects of vacancies.", "VASP's r²SCAN+rVV10 differs by 1% on 6 barriers (of 228 meV per formula unit on average).", "In undoped crystals, on 24 barriers (of 409 meV per formula unit on average), the differences from the RPA are 3% for r²SCAN+rVV10, 4% for r²SCAN, 8% for PBEsol, 4% for LDA and 2% for HSE06.", "The free path is searched twice, the second time harder, and the lower sound one is kept. ", "Our DFT code warns that the Berry phases' mesh is coarse, but 2×2×4 k-points changed 7 polarisations by 0.2% at most.", "Another quasi-random arrangement of the dopants changed 12 uniform barriers by 4% on average, and 19 meV per formula unit at most."], "starting_state": {"r²SCAN+rVV10": {"a_A": 3.281, "c_A": 5.259, "c_over_a": 1.603, "mean_u": 0.3811, "least_and_most_buckling_of_a_column_A": [0.28, 0.75], "volume_per_cation_site_A3": 24.51, "by_element": {"Ga": {"coordination": 3.9, "bond_A": 1.957, "bader_charge_e": 1.64}, "Sr": {"coordination": 4.0, "bond_A": 2.396, "bader_charge_e": 1.45}, "Zr": {"coordination": 4.1, "bond_A": 2.082, "bader_charge_e": 2.31}, "N": {"coordination": 3.7, "bond_A": 1.97, "bader_charge_e": -1.68}}}, "gap_eV": {"r²SCAN+rVV10": 1.77, "HSE06": 2.65}}, "uniform_reversal": {"by the layered hexagonal structure": {"motion": "Each buckled layer flattens, and buckles the other way.", "barrier_meV_per_formula_unit": {"r²SCAN+rVV10": 383.1, "r²SCAN": 389.2, "PBEsol": 353.7, "LDA": 366.3, "HSE06": 385.9}, "polarisation_uC_per_cm2": {"r²SCAN+rVV10": 122.9, "r²SCAN": 122.4, "PBEsol": 122.7, "LDA": 125.0}, "steepest_slope_as_a_field_there_and_back_MV_per_cm": {"r²SCAN+rVV10": [33.9, 30.4], "r²SCAN": [33.3, 30.0], "PBEsol": [32.3, 28.8], "LDA": [33.0, 29.9]}, "reversed_state's_energy_meV_per_formula_unit": {"r²SCAN+rVV10": 20.7, "r²SCAN": 20.3, "PBEsol": 19.0, "LDA": 20.0}, "r²SCAN+rVV10": {"anions'_mean_travel_against_the_cations_A": 1.254, "effective_charge_of_an_anion_over_that_travel_e": -3.0, "images": {"charge_switched_uC_per_cm2": [0.0, 5.0, 14.4, 31.0, 56.5, 88.1, 123.1, 156.5, 187.6, 213.4, 230.5, 240.3, 245.8], "energy_meV_per_formula_unit": [0.0, 16.4, 65.0, 145.0, 249.8, 344.5, 383.0, 348.1, 258.5, 156.2, 79.2, 34.5, 20.7], "largest_force_left_eV_per_A": 0.03}}, "top": {"r²SCAN+rVV10": {"a_A": 3.418, "c_A": 4.752, "c_over_a": 1.39, "mean_u": 0.5009, "least_and_most_buckling_of_a_column_A": [-0.02, 0.0], "volume_per_cation_site_A3": 24.04, "by_element": {"Ga": {"coordination": 3.6, "bond_A": 1.962, "bader_charge_e": 1.66}, "Sr": {"coordination": 4.7, "bond_A": 2.371, "bader_charge_e": 1.41}, "Zr": {"coordination": 4.6, "bond_A": 2.119, "bader_charge_e": 2.34}, "N": {"coordination": 3.4, "bond_A": 1.98, "bader_charge_e": -1.7}}}, "gap_eV": {"r²SCAN+rVV10": 1.46, "HSE06": 2.21}}}}, "lowest_free_path_found": {"search": "PET-MAD relaxed 10 paths, towards 1 reversed state. The one that was kept, by its r²SCAN+rVV10 top, began as the route by the layered hexagonal structure, taken by single columns. It has 19 high summits in PET-MAD, of which r²SCAN+rVV10 refined 1.", "barrier_meV_per_formula_unit": {"r²SCAN+rVV10": 93.4, "r²SCAN": 88.3, "PBEsol": 86.6, "LDA": 92.6, "HSE06": 84.9}, "r²SCAN+rVV10": {"barrier_eV_per_cell": 4.48, "barrier_over_the_lowest_uniform_one": 0.24, "columns_at_the_top": {"under a fifth of the way": 7, "on their way": 1, "over four fifths of the way": 16}}, "top": {"r²SCAN+rVV10": {"a_A": 3.297, "c_A": 5.314, "c_over_a": 1.612, "mean_u": 0.5396, "least_and_most_buckling_of_a_column_A": [-0.76, 0.75], "volume_per_cation_site_A3": 25.01, "by_element": {"Ga": {"coordination": 3.9, "bond_A": 1.952, "bader_charge_e": 1.64}, "Sr": {"coordination": 4.1, "bond_A": 2.406, "bader_charge_e": 1.46}, "Zr": {"coordination": 4.1, "bond_A": 2.086, "bader_charge_e": 2.31}, "N": {"coordination": 3.6, "bond_A": 1.966, "bader_charge_e": -1.68}}}, "gap_eV": {"r²SCAN+rVV10": 1.82, "HSE06": 2.71}}}, "changes": {"from": "GaN, stress-free", "the barrier to uniform reversal by the layered hexagonal structure, in meV per formula unit": {"r²SCAN+rVV10": -107.1, "r²SCAN": -106.2, "PBEsol": -114.4, "LDA": -120.7, "HSE06": -103.8, "methods_agree_on_the_sign": "yes"}, "the barrier on the lowest free path found, in meV per formula unit": {"r²SCAN+rVV10": -32.8, "r²SCAN": -31.7, "PBEsol": -31.9, "LDA": -34.0, "HSE06": -31.5, "methods_agree_on_the_sign": "yes"}, "the polarisation that reverses by the layered hexagonal structure, in μC/cm²": {"r²SCAN+rVV10": -11.3, "r²SCAN": -11.1, "PBEsol": -11.0, "LDA": -11.6, "methods_agree_on_the_sign": "yes"}}, "r²SCAN+rVV10_structure_at_the_top_by_the_layered_hexagonal_structure": {"cell_A": [[10.253, 0.0, 0.0], [0.0, 11.84, 0.0], [0.0, 0.0, 9.505]], "fractional_positions": {"Ga": "0.0035 0.9991 0.9763; 0.1623 0.2464 0.9739; 0.9978 0.1642 0.2146; 0.1632 0.4121 0.2104; 0.9927 0.9992 0.4638; 0.1529 0.2514 0.4652; 0.9950 0.1658 0.7254; 0.1553 0.4039 0.7244; 0.0057 0.5017 0.9662; 0.1601 0.7570 0.9603; 0.0044 0.6695 0.2191; 0.1627 0.9204 0.2238; 0.9933 0.5017 0.4740; 0.1558 0.7508 0.4805; 0.9965 0.6661 0.7218; 0.1541 0.9245 0.7165; 0.3259 0.9957 0.9714; 0.4966 0.2517 0.9808; 0.3292 0.1708 0.2114; 0.4978 0.4124 0.2166; 0.5042 0.2515 0.4589; 0.3261 0.1613 0.7296; 0.3286 0.4952 0.9572; 0.5013 0.7477 0.9503; 0.4977 0.9232 0.2232; 0.5122 0.7490 0.4914; 0.5068 0.9217 0.7169; 0.8338 0.2560 0.9611; 0.6672 0.1656 0.2241; 0.6749 0.9960 0.4689; 0.8326 0.2473 0.4766; 0.6684 0.1602 0.7151; 0.8431 0.4192 0.7216; 0.6709 0.5041 0.9604; 0.8451 0.7472 0.9674; 0.8386 0.9187 0.2165; 0.6735 0.5021 0.4840; 0.8401 0.7538 0.4729; 0.6873 0.6756 0.7219; 0.8405 0.9177 0.7238", "Sr": "0.3329 0.0118 0.4722; 0.5164 0.4007 0.7282; 0.3303 0.6724 0.7217; 0.6656 0.0031 0.9703", "Zr": "0.3293 0.6684 0.2177; 0.3251 0.4832 0.4744; 0.8357 0.4141 0.2190; 0.6694 0.6723 0.2209", "N": "0.9994 0.0050 0.2197; 0.1575 0.2488 0.2023; 0.9968 0.1641 0.4747; 0.1410 0.4104 0.4589; 0.9950 0.0059 0.7209; 0.1598 0.2434 0.7366; 0.9918 0.1660 0.9659; 0.1659 0.4154 0.9776; 0.0073 0.5064 0.2170; 0.1601 0.7554 0.2147; 0.9977 0.6621 0.4701; 0.1412 0.9060 0.4570; 0.0035 0.4993 0.7233; 0.1366 0.7672 0.7279; 0.0039 0.6623 0.9711; 0.1625 0.9180 0.9850; 0.3322 0.0034 0.2068; 0.5003 0.2481 0.2225; 0.3264 0.2108 0.4590; 0.5172 0.4173 0.4582; 0.3223 0.9965 0.7369; 0.4972 0.2094 0.7177; 0.3320 0.1678 0.9822; 0.4962 0.4224 0.9869; 0.3286 0.4898 0.2344; 0.4995 0.7612 0.2224; 0.3317 0.6675 0.4600; 0.5223 0.9054 0.4804; 0.3108 0.4784 0.6997; 0.5337 0.7585 0.7217; 0.3318 0.6597 0.9829; 0.4739 0.9017 0.9604; 0.6671 0.9995 0.2352; 0.8359 0.2429 0.2274; 0.6684 0.1661 0.4615; 0.8326 0.4167 0.4642; 0.6798 0.9995 0.7042; 0.8306 0.2553 0.7129; 0.6678 0.1991 0.9779; 0.8401 0.4208 0.9777; 0.6597 0.4975 0.2138; 0.8452 0.7532 0.2264; 0.6750 0.6638 0.4621; 0.8362 0.9146 0.4602; 0.7005 0.5183 0.7305; 0.8430 0.7559 0.7147; 0.6729 0.6702 0.9806; 0.8590 0.9021 0.9805"}}, "run_times": ["one route's r²SCAN+rVV10 relaxations and elastic bands in our DFT code, with starts and steps from PET-MAD (96 atoms): 1,188 s on 8 vCPUs (Intel Xeon).", "a search for paths with PET-MAD, and its r²SCAN+rVV10 saddles in our DFT code, 2 runs (96 atoms): 1,871 to 4,535 s each on 16 vCPUs (AMD EPYC).", "r²SCAN+rVV10 single points in our DFT code, with a search for lower electronic states and Bader charges (96 atoms): 887 s on 8 vCPUs (AMD EPYC).", "the phases, bands and saddle relaxed again in r²SCAN, in our DFT code, with steps from PET-MAD (96 atoms): 624 s on 8 vCPUs (AMD EPYC).", "r²SCAN single points in our DFT code, with a search for lower electronic states (96 atoms): 427 s on 8 vCPUs (Intel Xeon).", "the phases, bands and saddle relaxed again in PBEsol, in our DFT code, with steps from PET-MAD (96 atoms): 508 s on 8 vCPUs (AMD EPYC).", "PBEsol single points in our DFT code, with a search for lower electronic states (96 atoms): 197 s on 8 vCPUs (Intel Xeon).", "the phases, bands and saddle relaxed again in LDA, in our DFT code, with steps from PET-MAD (96 atoms): 845 s on 8 vCPUs (Intel Xeon).", "LDA single points in our DFT code, with a search for lower electronic states (96 atoms): 137 s on 8 vCPUs (Intel Xeon).", "HSE06 single points in our DFT code, with a search for lower electronic states (96 atoms): 40 s on one H100.", "r²SCAN+rVV10 single points in our DFT code, with a search for lower electronic states and Berry phases (96 atoms): 829 s on 8 vCPUs (Intel Xeon).", "r²SCAN single points in our DFT code, with a search for lower electronic states and Berry phases (96 atoms): 628 s on 8 vCPUs (AMD EPYC 9755).", "PBEsol single points in our DFT code, with a search for lower electronic states and Berry phases (96 atoms): 150 s on 8 vCPUs (AMD EPYC).", "LDA single points in our DFT code, with a search for lower electronic states and Berry phases (96 atoms): 154 s on 8 vCPUs (Intel Xeon)."]}